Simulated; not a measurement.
{"formula": "BaCu2ZrSe4", "space_group": "I222", "property": "electric field gradients and quadrupole couplings", "method": {"name": "r²SCAN+rVV10", "program": "dft", "known_error": "In our tests on 74 crystals, 83 quadrupole couplings of various elements lay typically 10% from the measured ones, and within 25% four times in five, though small ones can be far off."}, "notes": ["The gradients are for atoms at rest. Vzz is the tensor's principal value of largest size. A coupling is the size of eQVzz/h, for the isotope's tabulated quadrupole moment Q (Stone, IAEA, INDC(NDS)-0833, 2021).", "The remaining notes are on the crystal's structure and ground state.", "r²SCAN+rVV10 puts Cu's and Ag's filled d levels too high, so such a compound's gap is typically 0.6 to 1.1 eV too narrow, and can close."], "structure": {"cell": {"a": 6.406, "b": 7.742, "c": 8.536}, "sites": [["Ba", "2a", 0, 0, 0], ["Cu", "4j", 0, 0.5, 0.1436], ["Zr", "2c", 0, 0, 0.5], ["Se", "8k", 0.2242, 0.1869, 0.3208]], "relaxed_in": "r²SCAN+rVV10", "starting_structure": "a calculated one from the Alexandria database"}, "values": {"sites": {"Ba": {"Vzz_1e21_V_per_m2": 5.23, "asymmetry": 0.41, "isotope": "137Ba", "quadrupole_coupling_size_MHz": 29.9, "highest_NQR_line_MHz": 15.3}, "Cu": {"Vzz_1e21_V_per_m2": -7.09, "asymmetry": 0.08, "Vzz_axis": "towards a neighbouring Se", "isotope": "63Cu", "quadrupole_coupling_size_MHz": 37.7, "highest_NQR_line_MHz": 18.9}, "Zr": {"Vzz_1e21_V_per_m2": -2.42, "asymmetry": 0.76, "isotope": "91Zr", "quadrupole_coupling_size_MHz": 10.3, "highest_NQR_line_MHz": 2.84}, "Se": {"Vzz_1e21_V_per_m2": 9.47, "asymmetry": 0.25}}}, "ground_state": {"method": "r²SCAN+rVV10", "program": "dft", "energy_above_hull_meV_per_atom": 136, "magnetic_order": "none"}, "notes_on_the_results": {"notes": ["Among the atoms of Cu, Vzz lies along 2 different directions.", "By Löwdin's projections, Cu's d orbitals hold 9.79 electrons, and dxy + dx²−y² − (dxz + dyz)/2 − dz² is +0.12, with z along the axis of Vzz. These counts move charge from anions to cations, so they compare only between sites with like neighbours, and to about 0.03 electron. A positive imbalance makes Vzz more positive, but uneven p orbitals, which aren't counted, often outweigh it.", "The remaining notes are on the crystal's structure and ground state.", "The crystal lies 136 meV per atom above another structure of this formula, one from our own calculations in space group C2/m."]}, "run_times": {"this_property": ["r²SCAN+rVV10 single point with electric field gradients (8 atoms, 192 k-points): 25 s on 4 vCPUs (AMD EPYC).", "r²SCAN+rVV10 single point (8 atoms, 192 k-points): 36 s on 4 vCPUs (AMD EPYC).", "Together these used 4.1 vCPU-minutes."]}}